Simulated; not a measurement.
{"formula": "CaIn7", "space_group": "Fm-3m", "property": "relaxed structure and formation energy", "method": {"name": "r²SCAN", "program": "dft", "known_error": "On alloys and other crystals with few anions or none in our tests, it missed measured formation enthalpies by 0.05 eV per atom and volumes by 1.5% on average. Its competing phases and elements may have used any of our builds. Put on one zero, their energies agreed within 0.13 meV per atom in nine of ten, but about one magnetic run in fifty ended in another state."}, "notes": ["A learned potential took the relaxation's first steps, and DFT finished it. No distortion of lower symmetry was looked for, except any that an order of spins or orbitals brings, so the crystal may be unstable against one.", "The hull is built from a list of measured and predicted phases of these elements, in the same method. Most of those were relaxed by a learned potential and then loosely by DFT, which in a few left the potential's cell as it was.", "The states at the Fermi level are averaged over about 0.1 eV.", "A label such as In1 counts that element's sites, in the structure's order.", "The formation energy is relative to fcc Ca and tetragonal In.", "Our list of phases has no other structure of this formula, so none was compared."], "values": {"formation_energy_eV_per_atom": -0.192, "energy_above_hull_meV_per_atom": 43, "cohesive_energy_eV_per_atom": 2.55, "band_gap_eV": 0.0, "states_at_fermi_level_per_eV_per_atom": 0.5, "unenhanced_sommerfeld_coefficient_mJ_per_K2_per_mol_of_atoms": 1.18, "density_g_per_cm3": 6.7, "volume_Å3_per_atom": 26.16, "magnetic_order": "none", "dimensions_of_bonding": 3, "is_polar": false, "nearest_neighbours_Å": {"Ca–In": 3.33, "In–In": 3.33}, "neighbours": {"Ca": "12 In at 3.33 Å [cuboctahedron]", "In1": "12 In at 3.33 Å [cuboctahedron]", "In2": "2 Ca at 3.33 Å and 10 In at 3.33 Å [cuboctahedron]"}, "lowest_mixture_of_other_formulas": [{"formula": "In", "space_group": "Cmce", "share_of_atoms": 0.625, "formation_energy_eV_per_atom": -0.019, "lies_below_the_elements_reference": true, "structure_is_by_analogy": true}, {"formula": "CaIn2", "space_group": "P6_3/mmc", "share_of_atoms": 0.375, "formation_energy_eV_per_atom": -0.594, "structure_is_from": "the Materials Project"}], "energy_above_that_mixture_meV_per_atom": 43}, "structure": {"cell": {"a": 9.424}, "sites": [["Ca", "4a", 0, 0, 0], ["In", "4b", 0.5, 0.5, 0.5], ["In", "24d", 0, 0.25, 0.25]], "relaxed_in": "r²SCAN", "before_relaxation": {"source": "a calculated one from the Alexandria database", "space_group": "Fm-3m", "cell": {"a": 9.502}, "sites": [["Ca", "4a", 0, 0, 0], ["In", "4b", 0.5, 0.5, 0.5], ["In", "24d", 0, 0.25, 0.25]]}}, "notes_on_the_results": {"notes": ["The relaxed crystal is itself among the listed phases, one from Alexandria.", "No moments survive from a start with parallel spins."]}, "run_times": {"relaxation_and_ground_state": ["The learned potential PET-MAD, first guess at the structure, which DFT may not use (8 atoms): 10 s on 4 vCPUs (AMD EPYC).", "r²SCAN single point, 3 runs (8 atoms): from 5 s (6×6×6 k-mesh, light settings) to 12 s (6×6×6 k-mesh, spin-polarised, light settings) on 4 vCPUs, summing to 23 s.", "r²SCAN relaxation (8 atoms, 6×6×6 k-mesh, 5 steps): 9 s on 4 vCPUs (Intel Xeon 6975P-C).", "r²SCAN relaxation (8 atoms, 432 k-points, 4 steps): 10 s on 16 vCPUs (Intel Xeon).", "r²SCAN single point with band energies (8 atoms, 6×6×6 k-mesh, bands at 45 k-points): 10 s on 4 vCPUs (Intel Xeon 6975P-C).", "Together these used 6.1 vCPU-minutes."]}}